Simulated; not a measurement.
{"formula": "Tl3Mg2SnCl9", "space_group": "P-3m1", "property": "Mössbauer parameters", "of": {"nucleus": "119Sn"}, "method": {"name": "r²SCAN+rVV10", "program": "dft", "known_error": "In our tests its isomer shifts missed 27 measured ones by 0.12 mm/s on average, and its splittings were typically a quarter off, and too large for tin(II)."}, "notes": ["The parameters are for atoms at rest. Velocities are for the γ ray of 23.87 keV. The splitting has the sign of eQVzz, for the excited level's tabulated quadrupole moment Q of −132 mb (Stone, IAEA, INDC(NDS)-0833, 2021).", "The isomer shift is against CaSnO₃ or SnO₂, from the density at the nucleus by a straight line that is fitted to the measured shifts of 27 sites. How well it ranks similar crystals hasn't been tested.", "Spin–orbit coupling is left out, which can move the gradients at and beside Tl and Sn. In our tests it moved some heavy elements' by next to nothing, and Bi's in Bi₂Se₃ by over half.", "The remaining notes are on the crystal's structure and ground state.", "Without spin–orbit coupling, the gap in r²SCAN+rVV10 of a halide of Tl or Pb is typically about 10% too narrow.", "With spin–orbit coupling a gap in r²SCAN+rVV10 is usually too narrow, so it needn't be nearer the real one than the gap without."], "values": {"sites": {"Sn": {"isomer_shift_mm_per_s": 4.42, "quadrupole_splitting_mm_per_s": 0.19, "Vzz_1e21_V_per_m2": -2.29, "asymmetry": 0, "Vzz_axis": "along c"}}}, "structure": {"cell": {"a": 7.138, "c": 9.164}, "sites": [["Tl", "1a", 0, 0, 0], ["Tl", "2d", "1/3", "2/3", 0.2919], ["Mg", "2d", "1/3", "2/3", 0.8432], ["Sn", "1b", 0, 0, 0.5], ["Cl", "3e", 0.5, 0, 0], ["Cl", "6i", 0.171, 0.829, 0.6923]], "relaxed_in": "r²SCAN+rVV10", "starting_structure": "a calculated one from the Alexandria database"}, "ground_state": {"method": "r²SCAN+rVV10", "program": "dft", "energy_above_hull_meV_per_atom": 54, "magnetic_order": "none"}, "notes_on_the_results": {"notes": ["By Löwdin's projections, Sn's valence shell holds 1.94 s and 1.30 p electrons, of which the p orbital along the axis of Vzz holds 0.45 electrons, and the two across it 0.42 each on average. These counts move charge from anions to cations, so they compare only between sites with like neighbours, and to about 0.03 electron. In our tests an imbalance of under 0.2 electron followed the gradient poorly. In a few test crystals an s electron was worth about +3.6 mm/s of shift, and a p electron −0.4."]}, "run_times": {"this_property": ["r²SCAN+rVV10 single point with electric field gradients (15 atoms, 108 k-points): 31 s on 4 vCPUs (Intel Xeon).", "r²SCAN+rVV10 single point (15 atoms, 108 k-points): 43 s on 4 vCPUs (Intel Xeon).", "Together these used 4.9 vCPU-minutes."]}}